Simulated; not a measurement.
{"formula": "Hf2ZrIn3", "space_group": "Cmmm", "property": "electric field gradients and quadrupole couplings", "method": {"name": "r²SCAN", "program": "dft", "known_error": "In our tests on 74 crystals, 83 quadrupole couplings of various elements lay typically 10% from the measured ones, and within 25% four times in five, though small ones can be far off."}, "notes": ["The gradients are for atoms at rest. Vzz is the tensor's principal value of largest size. A coupling is the size of eQVzz/h, for the isotope's tabulated quadrupole moment Q (Stone, IAEA, INDC(NDS)-0833, 2021). A site's number counts its element's sites in the structure's order.", "Spin–orbit coupling is left out, which can move the gradients at and beside Hf and In. In our tests it moved some heavy elements' by next to nothing, and Bi's in Bi₂Se₃ by over half."], "caution": "Some of these results are doubtful; see the notes after them.", "values": {"sites": {"Hf": {"Vzz_1e21_V_per_m2": 15.3, "asymmetry": 0.02, "isotope": "177Hf", "quadrupole_coupling_size_MHz": 1243, "highest_NQR_line_MHz": 266}, "Zr": {"Vzz_1e21_V_per_m2": 5.56, "asymmetry": 0.07, "isotope": "91Zr", "quadrupole_coupling_size_MHz": 23.7, "highest_NQR_line_MHz": 7.1}, "In1": {"Vzz_1e21_V_per_m2": -14.1, "asymmetry": 0.03, "Vzz_axis": "along c", "isotope": "115In", "quadrupole_coupling_size_MHz": 264, "highest_NQR_line_MHz": 44.0}, "In2": {"Vzz_1e21_V_per_m2": -14.2, "asymmetry": 0.02, "Vzz_axis": "along c", "isotope": "115In", "quadrupole_coupling_size_MHz": 266, "highest_NQR_line_MHz": 44.3}}}, "structure": {"cell": {"a": 4.406, "b": 13.227, "c": 4.435}, "sites": [["Hf", "4i", 0, 0.332, 0], ["Zr", "2a", 0, 0, 0], ["In", "2c", 0.5, 0, 0.5], ["In", "4j", 0, 0.1672, 0.5]], "relaxed_in": "r²SCAN", "starting_structure": "a calculated one from the Alexandria database"}, "ground_state": {"method": "r²SCAN", "program": "dft", "energy_above_hull_meV_per_atom": 0, "magnetic_order": "none"}, "notes_on_the_results": {"notes": ["By Löwdin's projections, In1's p orbital along the axis of Vzz holds 0.96 electrons, and the two across it 0.72 each on average; In2's p orbital along the axis of Vzz holds 0.96 electrons, and the two across it 0.72 each on average. These counts move charge from anions to cations, so they compare only between sites with like neighbours, and to about 0.03 electron. In our tests such counts followed large changes of a gradient, but not always those of about 10%.", "At Hf and Zr, a coarser mesh of k-points may change the gradient by up to a quarter, or by 0.04 × 10²¹ V/m² where it is small."]}, "run_times": {"this_property": ["r²SCAN single point with electric field gradients, 2 runs (6 atoms): 14 s (1,536 k-points) and 22 s (3,300 k-points) on 16 vCPUs (AMD EPYC).", "r²SCAN single point (6 atoms, 672 k-points): 27 s on 4 vCPUs (AMD EPYC).", "Together these used 11 vCPU-minutes."]}}